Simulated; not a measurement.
{"formula": "Y3Ag2Zn", "space_group": "P4/mmm", "property": "relaxed structure and formation energy", "method": {"name": "r²SCAN", "program": "dft", "known_error": "On alloys and other crystals with few anions or none in our tests, it missed measured formation enthalpies by 0.05 eV per atom and volumes by 1.5% on average. Its competing phases and elements may have used one too. Put on one zero, their energies agreed within 0.13 meV per atom in nine of ten, but about one magnetic run in fifty ended in another state."}, "notes": ["A learned potential took the relaxation's first steps, and DFT finished it. No distortion of lower symmetry was looked for, except any that an order of spins or orbitals brings, so the crystal may be unstable against one.", "The hull is built from a list of measured and predicted phases of these elements, in the same method. Most of those were relaxed by a learned potential and then loosely by DFT, which in a few left the potential's cell as it was.", "In our tests the cohesive energies of 22 transition metals missed by 0.4 eV per atom on average, and a compound carries its elements' errors in proportion.", "The states at the Fermi level are averaged over about 0.1 eV.", "A label such as Y1 counts that element's sites, in the structure's order.", "The formation energy is relative to hcp Y (ferromagnetic in r²SCAN, unlike the real metal; the moments lower that metal by about 40 meV per Y atom), fcc Ag and hcp Zn.", "Our list of phases has no other structure of this formula, so none was compared."], "structure": {"cell": {"a": 3.602, "c": 10.82}, "sites": [["Y", "1a", 0, 0, 0], ["Y", "2g", 0, 0, 0.3388], ["Ag", "2h", 0.5, 0.5, 0.1712], ["Zn", "1d", 0.5, 0.5, 0.5]], "relaxed_in": "r²SCAN", "before_relaxation": {"source": "a calculated one from the Alexandria database", "space_group": "P4/mmm", "cell": {"a": 3.615, "c": 10.9}, "sites": [["Y", "1a", 0, 0, 0], ["Y", "2g", 0, 0, 0.3399], ["Ag", "2h", 0.5, 0.5, 0.1708], ["Zn", "1d", 0.5, 0.5, 0.5]]}}, "values": {"formation_energy_eV_per_atom": -0.349, "energy_above_hull_meV_per_atom": 0, "cohesive_energy_eV_per_atom": 3.61, "band_gap_eV": 0.0, "states_at_fermi_level_per_eV_per_atom": 0.63, "unenhanced_sommerfeld_coefficient_mJ_per_K2_per_mol_of_atoms": 1.48, "density_g_per_cm3": 6.48, "volume_Å3_per_atom": 23.4, "magnetic_order": "none", "dimensions_of_bonding": 3, "is_polar": false, "nearest_neighbours_Å": {"Y–Zn": 3.09, "Y–Ag": 3.13}, "neighbours": {"Y1": "8 Ag at 3.15 Å and 6 Y (4 at 3.60 and 2 at 3.67 Å)", "Y2": "4 Zn at 3.09 Å, 4 Ag at 3.13 Å and 6 Y (1 at 3.49, 4 at 3.60 and 1 at 3.67 Å)", "Ag": "8 Y (4 at 3.13 and 4 at 3.15 Å), 1 Zn at 3.56 Å and 5 Ag (4 at 3.60 and 1 at 3.71 Å)", "Zn": "8 Y at 3.09 Å and 2 Ag at 3.56 Å"}, "shortest_distances_of_other_pairs_Å": {"Zn–Zn": 3.6}, "lowest_mixture_of_other_formulas": [{"formula": "Y4Ag3Zn", "space_group": "P4/mmm", "share_of_atoms": 0.8, "formation_energy_eV_per_atom": -0.342, "structure_is_from": "Alexandria"}, {"formula": "Y3AgZn2", "space_group": "P4/mmm", "share_of_atoms": 0.2, "formation_energy_eV_per_atom": -0.369, "structure_is_from": "OQMD"}], "energy_above_that_mixture_meV_per_atom": -2}, "notes_on_the_results": {"notes": ["The relaxed crystal is itself among the listed phases, one from Alexandria.", "No lower state came from starting with parallel or opposed spins."]}, "run_times": {"relaxation_and_ground_state": ["The learned potential PET-MAD, first guess at the structure, which DFT may not use (6 atoms): 11 s on 4 vCPUs (AMD EPYC).", "r²SCAN single point, 17 runs: from 7 s (6 atoms, 256 k-points, light settings) to 38 s (12 atoms, 128 k-points, spin-polarised, light settings) on 4 vCPUs (AMD EPYC), summing to 5.7 min.", "r²SCAN relaxation (6 atoms, 256 k-points, 4 steps): 13 s on 4 vCPUs (AMD EPYC).", "r²SCAN relaxation (6 atoms, 588 k-points, 4 steps): 8 s on 16 vCPUs (AMD EPYC).", "r²SCAN single point with band energies (6 atoms, 324 k-points, bands at 170 k-points): 17 s on 4 vCPUs (AMD EPYC).", "Together these used 28 vCPU-minutes."]}}